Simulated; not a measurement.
{"formula": "CeRh6Ge4", "space_group": "P-6m2", "property": "relaxed structure and formation energy", "method": {"name": "r²SCAN", "program": "dft", "known_error": "On alloys and other crystals with few anions or none in our tests, it missed measured formation enthalpies by 0.05 eV per atom and volumes by 1.5% on average."}, "notes": ["A learned potential took the relaxation's first steps, and DFT finished it. No distortion of lower symmetry was looked for, except any that an order of spins or orbitals brings, so the crystal may be unstable against one.", "The hull is built from a list of measured and predicted phases of these elements, in the same method. Most of those were relaxed by a learned potential and then loosely by DFT, which in a few left the potential's cell as it was.", "In our tests the cohesive energies of 22 transition metals missed by 0.4 eV per atom on average, and a compound carries its elements' errors in proportion.", "The states at the Fermi level are averaged over about 0.1 eV.", "A label such as Rh1 counts that element's sites, in the structure's order.", "The formation energy is relative to fcc Ce, fcc Rh and diamond Ge.", "Our list of phases has no other structure of this formula, so none was compared.", "r²SCAN leaves the 4f electron of trivalent Ce at the Fermi level, which can make an insulator a metal. A partly filled 4f shell has several states in r²SCAN, and a calculation can end in one that is up to 0.1 eV per atom above the lowest.", "r²SCAN can give a metal moments that are too large, or that the real one lacks, and can choose the wrong order.", "The moment on Ce is the spin alone, without the orbital moment, which opposes the spin and is usually larger."], "caution": "Some of these results are doubtful; see the notes after them.", "values": {"formation_energy_eV_per_atom": -0.778, "energy_above_hull_meV_per_atom": 0, "cohesive_energy_eV_per_atom": 5.52, "band_gap_eV": 0.0, "states_at_fermi_level_per_eV_per_atom": 0.57, "unenhanced_sommerfeld_coefficient_mJ_per_K2_per_mol_of_atoms": 1.35, "density_g_per_cm3": 10.15, "volume_Å3_per_atom": 15.58, "magnetic_order": "antiferromagnetic", "kind_of_order_is_decided_in_this_method": true, "net_moment_μB_per_formula_unit": 0.0, "dimensions_of_bonding": 3, "is_polar": false, "nearest_neighbours_Å": {"Rh–Ge": 2.47, "Ce–Ge": 3.13}, "neighbours": {"Ce": "6 Ge at 3.13 Å, 6 Rh at 3.14 Å and 2 Ce at 3.86 Å [6 more Rh at 3.60 Å]", "Rh1": "5 Ge (1 at 2.48 and 4 at 2.55 Å) and 6 Rh (2 at 2.87 and 4 at 2.91 Å)", "Rh2": "4 Ge (2 at 2.47 and 2 at 2.54 Å), 6 Rh (2 at 2.87 and 4 at 2.91 Å) and 2 Ce at 3.14 Å", "Ge1": "9 Rh (3 at 2.48 and 6 at 2.54 Å) [tricapped trigonal prism]", "Ge2": "6 Rh (2 at 2.47 and 4 at 2.55 Å), 2 Ge at 2.89 Å and 2 Ce at 3.13 Å"}, "lowest_mixture_of_other_formulas": [{"formula": "Ce2Rh12Ge7", "space_group": "P-6", "share_of_atoms": 0.764, "formation_energy_eV_per_atom": -0.74, "structure_is_from": "Alexandria"}, {"formula": "RhGe", "space_group": "Pnma", "share_of_atoms": 0.145, "formation_energy_eV_per_atom": -0.558, "structure_is_from": "the Materials Project"}, {"formula": "CeRh2Ge2", "space_group": "I4/mmm", "share_of_atoms": 0.091, "formation_energy_eV_per_atom": -0.933, "structure_is_from": "the Materials Project"}], "energy_above_that_mixture_meV_per_atom": -47}, "structure": {"cell": {"a": 7.161, "c": 3.859}, "sites": [["Ce", "1a", 0, 0, 0], ["Rh", "3j", 0.5329, 0.4671, 0], ["Rh", "3k", 0.1999, 0.8001, 0.5], ["Ge", "1c", "1/3", "2/3", 0], ["Ge", "3k", 0.801, 0.199, 0.5]], "relaxed_in": "r²SCAN", "before_relaxation": {"source": "a calculated one from the Materials Project", "space_group": "P-6m2", "cell": {"a": 7.168, "c": 3.838}, "sites": [["Ce", "1a", 0, 0, 0], ["Rh", "3j", 0.5331, 0.4669, 0], ["Rh", "3k", 0.1989, 0.8011, 0.5], ["Ge", "1c", "1/3", "2/3", 0], ["Ge", "3k", 0.8016, 0.1984, 0.5]]}}, "measured": ["The measured magnetic order is ferromagnetic, by magnetisation measurements, on a single crystal, at low temperature (Shen et al., arXiv:1907.10470, 2019).", "The measured Curie temperature is about 2.5 K, by resistivity and heat capacity, on a single crystal (Shen et al., arXiv:1907.10470, 2019).", "The measured direction of the moments is in the basal plane, by magnetisation measurements, on a single crystal (Shen et al., arXiv:1907.10470, 2019).", "A real order can be non-collinear, or repeat over a longer distance than any of the few arrangements that are calculated."], "notes_on_the_results": {"notes": ["By an estimate, a mixture with Ce₄Rh₁₃Ge₉ (from the Materials Project, space group Pmmn), which is not calculated here, lies about 6 meV per atom below the lowest calculated mixture of competing phases. The estimate rests on a stored DFT result in the DFT code's r²SCAN.", "The relaxed crystal is itself among the listed phases, one from the Materials Project, and the Materials Project or the COD lists a sample in its space group.", "In its magnetic order, a distortion shifts atoms by up to 0.01 Å, which is averaged out in the structure that is given."]}, "run_times": {"relaxation_and_ground_state": ["r²SCAN single point, 10 runs (11 atoms): from 39 s (225 k-points, light settings) to 7.9 min (324 k-points, spin-polarised, light settings) on 4 vCPUs (AMD EPYC), summing to 39 min.", "r²SCAN single point, 7 runs (spin-polarised): from 45 s (22 atoms, 5×5×5 k-mesh, light settings) to 14 min (22 atoms, 270 k-points) on 16 vCPUs (AMD EPYC), summing to 46 min.", "r²SCAN single point (22 atoms, 270 k-points, spin-polarised): 22 min on 32 vCPUs (AMD EPYC).", "r²SCAN relaxation, 3 runs (spin-polarised): from 5.0 min (11 atoms, 270 k-points, 6 steps) to 13 min (22 atoms, 112 k-points, 4 steps) on 16 vCPUs (AMD EPYC), summing to 25 min.", "r²SCAN single point, with its SCF unconverged (22 atoms, 270 k-points, spin-polarised): 22 min on 16 vCPUs (AMD EPYC).", "r²SCAN single point with band energies (22 atoms, 270 k-points, bands at 147 k-points, spin-polarised): 16 min on 16 vCPUs (AMD EPYC).", "Together these used 43 vCPU-hours."]}}